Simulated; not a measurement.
{"formula": "Ti2Fe2Co2InGa", "space_group": "P-4m2", "property": "magnetic moments under pressure", "method": {"name": "r²SCAN, from cells of slightly less and more volume with the shape and atoms relaxed, at 0 K", "program": "dft", "known_error": "In our tests of r²SCAN on three strongly magnetic metals, the net moment's fall with pressure was within 12% of the measured one in two of them, but three times too small in YFe₂, and in 29 crystals whose d ln m/d ln V was 1 or more, another meta-GGA found no magnetic order in half, and typically differed by a factor of two in the rest."}, "notes": ["The remaining notes are on the crystal's structure and ground state.", "r²SCAN puts the magnetic metals Cr, Fe and Co too low in energy beside many of their compounds, so one that has been made can seem unstable, most of all where that element is among its competing phases.", "r²SCAN can give a metal moments that are too large, or that the real one lacks, and can choose the wrong order."], "values": {"log_moment_slope_with_log_volume": 1.83, "hydrostatic_bulk_modulus_GPa": 139}, "structure": {"cell": {"a": 4.274, "c": 5.884}, "sites": [["Ti", "1a", 0, 0, 0], ["Ti", "1c", 0.5, 0.5, 0.5], ["Fe", "2g", 0, 0.5, 0.2617], ["Co", "2g", 0, 0.5, 0.7367], ["In", "1b", 0.5, 0.5, 0], ["Ga", "1d", 0, 0, 0.5]], "relaxed_in": "r²SCAN", "starting_structure": "a calculated one from the Open Quantum Materials Database"}, "ground_state": {"method": "r²SCAN", "program": "dft", "energy_above_hull_meV_per_atom": 137, "magnetic_order": "antiferromagnetic"}, "notes_on_the_results": {"notes": ["With 2% less and more volume (steps of 0.02 in ln V), and the shape and atoms relaxed, in the same magnetic order, the pressure changes by +2.90 and −2.67 GPa, which is a bulk modulus of 139 GPa. Each 1% of volume changes a by 0.34% and c by 0.32%.", "The integral of the spin density's size, which is 1.01 μB per atom, changes by −3.80% when squeezed and by +3.52% when stretched, so d ln m/d ln V is 1.83."]}, "run_times": {"this_property": ["r²SCAN relaxation in a fixed cell, 5 runs (8 atoms, 768 k-points, spin-polarised): from 20 s (2 steps) to 91 s (3 steps) on 16 vCPUs, summing to 4.1 min."]}}